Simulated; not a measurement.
{"title": "A matched pair for the selective deposition of TaN: TaCl₅, with aniline as the inhibitor, on Mo(110) and on SiO₂", "precursor": "TaCl₅ [tantalum pentachloride]", "inhibitor": "aniline", "series": ["Selective deposition: TaCl₅ [tantalum pentachloride], after aniline, on two surfaces. The first is each member in turn, and the second is amorphous SiO₂ with 4.1 OH per nm²", "Selective deposition: each precursor, after aniline, on two surfaces. The first is bare Mo(110), and the second is amorphous SiO₂ with 4.1 OH per nm²"], "method": "Plane-wave PAW DFT, on periodic slabs. Learned potentials quenched any glass and proposed the poses and paths, and r²SCAN+rVV10 refined the lowest, so it gives the structures, bond lengths and charges. The other functionals' energies are single points on those structures, with hybrids only where the slab has a gap. A lower pose or path may exist, and only a few sorts of first reaction were searched. On a layer those were up to three sorts at what is left of the surface, and one attack on the inhibitor.", "known_errors": "Such calculations failed our test of whether they predict a measured selectivity. A kinetic rule, which we fixed beforehand, turned their energies into a call of growth on one surface, on the other, or with no selectivity. It was right for 22 of 50 published cases (44%), where always saying “no selectivity” is right for 25. Of the 25 selective cases it got 6 and had 3 backwards, and it called 9 of the other 25 selective. Where all the functionals agreed it was right for 19 of 38. On 24 further cases it got 11, as does that same guess. This tests the slabs, the energies and that rule together, and says nothing of any one energy's accuracy. The simpler comparisons of rates that are given here weren't tested themselves, and neither they nor the methods' agreement should be read as a forecast of whether or where a film grows. Each surface is one small, ideal patch, which is taken to stay as it is. A rate is that of the most reactive site that was found, however scarce, so a face with few such sites can seem as reactive as one with many. Steps, grain boundaries, dirt, later reactions, the precursor's decomposition in the gas and the growth of nuclei are left out, so a ratio of first steps' rates isn't a film's selectivity. This method's transition states missed our check against measurements: r²SCAN+rVV10 put 18 of 19, mostly of small molecules on silicon and metals, lower against the gas than experiments do, and was off by 0.38 eV on average (76% of their mean size, or 3.7 decades in a rate at 250 °C), and rev-vdW-DF2 by 0.30 eV (59%). A second check judged r²SCAN+rVV10's mean errors by pass marks that we fixed beforehand. Its measurements are mostly of small molecules, and its desorptions mostly of weakly bound ones, near 200 K. The 55 free-energy barriers to desorption from metals were 22% off, mostly too high, which passes, but is no better than guessing one value for all (rev-vdW-DF2 was 30% off, mostly too low, and misses). Without Au and Ag r²SCAN+rVV10's error is 32%, which would miss. The 31 on bare oxides and graphite were 18% off, which passes (rev-vdW-DF2 was 29% off, and misses). The 20 prefactors of desorption were 1.5 decades off, mostly too high, which only just passes, but is no better than guessing one value for all. The 16 free-energy barriers to a first reaction on metals were 26% off, mostly too low, which misses (rev-vdW-DF2 was 26% off, mostly too low, and misses). The 14 free-energy barriers to a layer's decomposition on metals were 51% off, mostly too high, which misses, and is no better than guessing one value for all (rev-vdW-DF2 was 50% off, and misses). The worst was four times too high, in a perfect layer that left its fragments no free site, and 3 more layers gave no value. The 10 chances that a precursor reacts at a collision were 4.2 decades off, too high in 8, which misses, and is no better than guessing one value for all (rev-vdW-DF2 was 4.0 decades off, too high in 8, and misses). About half of those references are our estimates from the dose that saturates a face, whereas the calculation is for its best site. The 12 chances that H₂ or CH₄ reacts at a collision with a metal were 1.6 decades off, too high in 12, which passes (rev-vdW-DF2 was 1.0 decades off, too high in 10, and passes). The 43 full layers' densities were 27% off, which misses. On metals the outcome was right for 42 of 43 molecules that react on heating, and 18 of 27 that leave whole, which misses. Another 5 of its slowest cases hadn't ended. No rate was checked for a precursor of Mo, Ru or Hf, on a native oxide, or for any precursor on a layer. The SiO₂ slab isn't in its lowest form. The values here count from the slab as it was prepared, unless they say otherwise.", "definitions": "Energies are electronic ones, in eV, with no zero-point term. A binding energy, a top and a reaction energy count from the surface and the molecule apart, and are negative where they lie lower. A reaction's top is its highest saddle, or what stands in for one, and its products may lie higher still. Its barrier is that top above the whole molecule's bound state, as it's given. No barrier was searched between that state and the gas or a path's start, so the desorption barrier is taken as the binding's size. A reaction's values are those of the site where its path was followed, and its product may lie lower at another. A table of the fastest reaction's rates takes each method's own fastest at each temperature. But on a layer each reaction's way in from the gas was followed too, and gives the top where it's the harder step. A star marks what is bound to the surface, and ·H a molecule or ligand that has taken up a hydrogen.", "rates": {"about": "Rates are by transition-state theory, from each named method's energies on r²SCAN+rVV10's structures, with a value for each temperature. The spread is the range of the methods' logarithms. rev-vdW-DF2 and optB88-vdW are close kin, so their agreement shows little. Gases are ideal, with their translation, rigid rotation, symmetry number and spin. Calculated vibrations are r²SCAN+rVV10's harmonic ones, of the whole molecule and of the surface's light atoms that it engages. A small imaginary one counts as real, and any under 50 cm⁻¹ is raised to that. Vibrations from the clean face are r²SCAN+rVV10's harmonic ones for the same sort of state without the inhibitor, so they leave out any entropy that crowding takes. Estimated vibrations come from a rule of ours, which turns a gas's rigid motions into soft vibrations and is fitted to calculated ones, so their prefactors are only typical ones. On 919 calculated states, most of them outside that fit, it misses the free energy's thermal part by 12% on average (about 13-fold in a rate at 280 °C), and by far more with bulky ligands, so it's shifted to match a like calculated state where there is one. Every site is taken to cover 0.2 nm², to match the calculated one, to ignore its neighbours and to trap each molecule that strikes it while it's empty. Desorption follows from that by detailed balance. “At once” marks a constant over kT/h, about 10¹³ s⁻¹, where this theory fails and no spread is given. A reaction's rate is how fast an unreacted site is converted for good, if that were its only reaction. A product can fall back until its by-product leaves, or until a further step uses it up, which is assumed to take a second. Only the time that a site spends unreacted is counted, so a rate can exceed that step's. A reaction with no barrier, whose product lies below the bound molecule, is taken straight from the gas, with no wait as that molecule, so its rate is an upper limit. An H atom that splits off an arriving molecule on a metal is assumed not to return. The rate includes the wait for a molecule, so it can't exceed the collisions, and methods that all reach that limit may still differ on the barrier. Tunnelling, other conformers and a weakly bound molecule's free gliding are left out, so the spread isn't the whole error. These are single steps on an ideal face, and not rates of growth.", "celsius": [250, 400, 550], "pressures_Pa": {"precursor": 10, "inhibitor": 100}}, "surfaces": {"Mo(110)": {"is": "bare Mo(110)", "work_function_eV": {"r²SCAN+rVV10": 4.74}}, "SiO₂": {"is": "amorphous SiO₂ with 4.1 OH per nm²", "note": "This is one patch of 1.5 nm² of one glass, whose sites differ from each other and from other patches'. It has strained small rings, and hollows about 5 Å deep.", "slab's_band_edges_from_the_vacuum_eV": {"r²SCAN+rVV10": {"highest_filled": -8.15, "lowest_empty": -1.93}, "HSE06-D3(BJ)": {"highest_filled": -9.09, "lowest_empty": -1.75}}}}, "precursor_on_the_clean_surfaces": {"Mo(110)": {"cell": "1.12 nm², 64 atoms before the gas, 3×3 k-points and 510 eV", "whole_molecule": {"held_by": "4 bonds between its Ta and the face's Mo and 6 bonds between its Cl and the face's Mo", "shortest_distances_Å": {"its Ta to the face's Mo": 2.76, "its Cl to the face's Mo": 2.46}, "its_most_stretched_bond": "Ta–Cl, by 13%", "bader_charge_of_the_bound_molecule_e": -1.38, "binding_energy_eV": {"r²SCAN+rVV10": -4.76, "rev-vdW-DF2": -4.31, "optB88-vdW": -4.23, "spread": "0.53 eV (11%)"}, "vibrations": "calculated", "desorption": {"log10_prefactor_per_second_at_400_C": 17.1, "log10_rate_constant_per_second": {"r²SCAN+rVV10": [-27.5, -17.5, -11.2], "rev-vdW-DF2": [-23.1, -14.1, -8.5], "optB88-vdW": [-22.4, -13.5, -8.0], "spread": [5.1, 4.0, 3.2]}}}, "fastest_reaction_by_r²SCAN+rVV10_at_400_C": {"equation": "TaCl₅ → TaCl₂* + Cl* + Cl* + Cl*, in which further bonds part too", "doubts": ["Some of these results are doubtful; see the notes after them."], "sort": "scission of its Ta–Cl bond", "bader_charge_of_the_gas's_atoms_at_its_end_e": -2.15, "reaction_energy_eV": {"r²SCAN+rVV10": -5.53, "rev-vdW-DF2": -5.03, "optB88-vdW": -4.92, "spread": "0.61 eV (11%)"}, "vibrations": "calculated", "notes_on_the_results": {"doubts": ["No barrier was found on the path to its product, so its rate is an upper limit.", "Its path starts from a shallow minimum 0.32 eV above the bound molecule in r²SCAN+rVV10, so a molecule that has settled needs at least that much.", "In its product's settled form a further bond (Ta–Cl) is 37% longer than in the gas, and so has all but parted.", "Bonds other than its own changed too, and the energies include that.", "Its reaction energy is that of a lower form of the product, to which no way was calculated."]}}, "log10_rate_of_the_fastest_reaction_per_site_per_second": {"r²SCAN+rVV10": [4.1, 4.0, 4.0], "rev-vdW-DF2": [4.1, 4.0, 4.0], "optB88-vdW": [4.1, 4.0, 4.0], "spread": [0.0, 0.0, 0.0]}}, "SiO₂": {"cell": "1.45 nm², 101 atoms before the gas, 1×1 k-points and 540 eV", "whole_molecule": {"held_by": "1 bond between its Ta and the face's O and 1 hydrogen bond between its Cl and the face's H", "shortest_distances_Å": {"its Ta to the face's O": 2.24, "its Cl to the face's H": 2.37}, "its_most_stretched_bond": "Ta–Cl, by 4%", "bader_charge_of_the_bound_molecule_e": -0.05, "binding_energy_eV": {"r²SCAN+rVV10": -1.22, "rev-vdW-DF2": -1.0, "optB88-vdW": -1.18, "HSE06-D3(BJ)": -1.23, "ωB97M-V": -1.25, "spread": "0.25 eV (20%)"}, "vibrations": "calculated", "desorption": {"log10_prefactor_per_second_at_400_C": 17.4, "log10_rate_constant_per_second": {"r²SCAN+rVV10": [6.8, 9.2, 10.6], "rev-vdW-DF2": [8.9, 10.8, 12.0], "optB88-vdW": [7.2, 9.5, 10.9], "HSE06-D3(BJ)": [6.7, 9.1, 10.6], "ωB97M-V": [6.5, 9.0, 10.5], "spread": [2.4, 1.8, 1.5]}}}, "fastest_reaction_by_r²SCAN+rVV10_at_400_C": {"equation": "O–H* + TaCl₅ → O–TaCl₄* + HCl", "doubts": ["Some of these results are doubtful; see the notes after them."], "sort": "exchange of its Cl with the face's O–H", "lengths_at_its_top_Å": {"O–H, parting": 2.29, "H–Cl, forming": 1.29, "Ta–O, forming": 1.92}, "reaction_energy_with_the_by_product_in_the_gas_eV": {"r²SCAN+rVV10": -0.92, "rev-vdW-DF2": -0.73, "optB88-vdW": -0.89, "HSE06-D3(BJ)": -0.94, "ωB97M-V": -1.03, "spread": "0.30 eV (33%)"}, "desorption_barrier_of_the_by_product_eV": {"r²SCAN+rVV10": 0.22, "rev-vdW-DF2": 0.19, "optB88-vdW": 0.23, "HSE06-D3(BJ)": 0.23, "ωB97M-V": 0.19, "spread": "0.04 eV (18%)"}, "vibrations": "calculated", "log10_prefactor_per_second_at_400_C": 15.1, "notes_on_the_results": {"doubts": ["Another proposed path, which might be lower, came to nothing in DFT.", "Its saddle is very loose, or another motion's."]}}, "log10_rate_of_the_fastest_reaction_per_site_per_second": {"r²SCAN+rVV10": [4.0, 3.8, 3.6], "rev-vdW-DF2": [3.7, 3.2, 3.0], "optB88-vdW": [4.1, 4.0, 3.8], "HSE06-D3(BJ)": [4.1, 3.9, 3.7], "ωB97M-V": [4.1, 4.0, 3.8], "spread": [0.4, 0.8, 0.8]}}}, "inhibitor_on_the_clean_surfaces": {"Mo(110)": {"cell": "1.12 nm², 64 atoms before the gas, 3×3 k-points and 510 eV", "whole_molecule": {"held_by": "10 bonds between its C and the face's Mo and 1 bond between its N and the face's Mo", "shortest_distances_Å": {"its C to the face's Mo": 2.2, "its N to the face's Mo": 2.3}, "its_most_stretched_bond": "C–C, by 5%", "bader_charge_of_the_bound_molecule_e": -0.97, "binding_energy_eV": {"r²SCAN+rVV10": -3.47, "rev-vdW-DF2": -3.16, "optB88-vdW": -2.94, "spread": "0.53 eV (15%)"}, "vibrations": "calculated", "desorption": {"log10_prefactor_per_second_at_400_C": 18.8, "log10_rate_constant_per_second": {"r²SCAN+rVV10": [-14.3, -6.9, -2.2], "rev-vdW-DF2": [-11.3, -4.6, -0.3], "optB88-vdW": [-9.2, -2.9, 1.0], "spread": [5.1, 4.0, 3.2]}}}, "fastest_reaction_by_r²SCAN+rVV10_at_400_C": {"equation": "aniline → NHPh* + H*, by N–H scission", "doubts": ["Some of these results are doubtful; see the notes after them."], "sort": "scission of its N–H bond", "lengths_at_its_top_Å": {"N–H, parting": 1.4}, "bader_charge_of_the_gas's_atoms_at_its_end_e": -1.69, "barrier_eV": {"r²SCAN+rVV10": 0.92, "rev-vdW-DF2": 0.9, "optB88-vdW": 0.92, "spread": "0.02 eV (2%)"}, "reaction_energy_eV": {"r²SCAN+rVV10": -3.72, "rev-vdW-DF2": -3.34, "optB88-vdW": -3.16, "spread": "0.56 eV (15%)"}, "vibrations": "calculated", "log10_prefactor_per_second_at_400_C": 13.5, "notes_on_the_results": {"doubts": ["By r²SCAN+rVV10 at 400 °C its H could return within a second, so its rate holds only if that H is carried off.", "Its reaction energy is that of a lower form of the product, to which no way was calculated."]}}, "log10_rate_of_the_fastest_reaction_per_site_per_second": {"r²SCAN+rVV10": [5.3, 5.3, 5.3], "rev-vdW-DF2": [5.3, 5.3, 5.3], "optB88-vdW": [5.3, 5.3, 5.3], "spread": [0.0, 0.0, 0.0]}, "other_reactions": [{"equation": "aniline → C₆H₆N* + H*, by C–H scission", "r²SCAN+rVV10": {"reaction_energy_eV": -3.48}}]}, "SiO₂": {"cell": "1.45 nm², 101 atoms before the gas, 1×1 k-points and 540 eV", "whole_molecule": {"held_by": "1 hydrogen bond between its N and the face's H", "shortest_distances_Å": {"its N to the face's H": 1.73}, "bader_charge_of_the_bound_molecule_e": 0.11, "binding_energy_eV": {"r²SCAN+rVV10": -1.13, "rev-vdW-DF2": -1.03, "optB88-vdW": -1.3, "HSE06-D3(BJ)": -1.16, "ωB97M-V": -1.17, "spread": "0.27 eV (24%)"}, "vibrations": "calculated", "desorption": {"log10_prefactor_per_second_at_400_C": 17.1, "log10_rate_constant_per_second": {"r²SCAN+rVV10": [7.5, 9.6, 11.0], "rev-vdW-DF2": [8.5, 10.4, 11.6], "optB88-vdW": [5.8, 8.4, 9.9], "HSE06-D3(BJ)": [7.2, 9.4, 10.8], "ωB97M-V": [7.1, 9.4, 10.8], "spread": [2.7, 2.0, 1.7]}}}, "fastest_reaction_by_r²SCAN+rVV10_at_400_C": {"equation": "OH* + aniline → NHPh* + H₂O", "doubts": ["Some of these results are doubtful; see the notes after them."], "sort": "condensation of its N–H with the face's O–H group", "lengths_at_its_top_Å": {"N–H, parting": 1.34, "O–H, parting": 1.34, "Si–N, forming": 1.85, "H–O, forming": 1.18}, "barrier_eV": {"r²SCAN+rVV10": 1.66, "rev-vdW-DF2": 1.54, "optB88-vdW": 1.68, "HSE06-D3(BJ)": 1.67, "ωB97M-V": 1.8, "spread": "0.26 eV (16%)"}, "desorption_barrier_of_the_by_product_eV": {"r²SCAN+rVV10": 0.5, "rev-vdW-DF2": 0.38, "optB88-vdW": 0.46, "HSE06-D3(BJ)": 0.39, "ωB97M-V": 0.47, "spread": "0.12 eV (24%)"}, "vibrations": "calculated", "log10_prefactor_per_second_at_400_C": 11.8, "notes_on_the_results": {"doubts": ["An approximate top stands in for its transition state, so its rate is rough.", "Its top is a saddle that a separate search of ours found, and wasn't converged again here."]}}, "log10_rate_of_the_fastest_reaction_per_site_per_second": {"r²SCAN+rVV10": [-4.9, -3.9, -3.2], "rev-vdW-DF2": [-4.7, -3.7, -3.1], "optB88-vdW": [-3.6, -2.8, -2.3], "HSE06-D3(BJ)": [-4.7, -3.7, -3.1], "ωB97M-V": [-5.9, -4.7, -3.8], "spread": [2.3, 1.9, 1.5]}, "other_reactions": [{"equation": "aniline → NHPh* + H*, by N–H scission, opening one of the face's Si–O bonds", "r²SCAN+rVV10": {"reaction_energy_eV": -0.46}, "notes_on_the_results": {"doubts": ["At 400 °C its product mostly falls back."]}}]}}, "inhibitor_layers": {"Mo(110)": {"form": "a layer of C₆H₆N from aniline, held by N–Mo and C–Mo bonds (aniline → C₆H₆N* + ½ H₂)", "molecules_in_the_cell": 4, "molecules_per_nm2": 2.6, "height_Å": 2.8, "bonds_to_the_face": {"N–Mo": {"for_each_molecule": 2.2, "mean_Å": 2.29}, "C–Mo": {"for_each_molecule": 9.5, "mean_Å": 2.43}}, "share_of_the_face_hidden_from_above": 0.93, "widest_opening_from_above_Å": 1.1, "widest_opening_with_one_missing_Å": 4.7, "energy_of_adding_the_first_eV": {"r²SCAN+rVV10": -3.3, "rev-vdW-DF2": -3.06, "optB88-vdW": -2.84, "spread": "0.46 eV (14%)"}}, "SiO₂": {"form": "a layer of C₆H₆N from aniline, held by N–Si bonds, in place of some of the face's OH (aniline + OH* → C₆H₆N* + H₂O)", "molecules_in_the_cell": 5, "molecules_per_nm2": 3.4, "height_Å": 3.9, "bonds_to_the_face": {"N–Si": {"mean_Å": 1.7}}, "hydrogen_bonds": {"the face's O–H to its N": {"for_each_molecule": 0.2, "mean_Å": 1.78}, "its N–H to the face's O": {"for_each_molecule": 0.2, "mean_Å": 2.17}}, "share_of_the_face_hidden_from_above": 0.81, "widest_opening_from_above_Å": 3.2, "widest_opening_with_one_missing_Å": 4.3, "energy_of_adding_the_first_eV": {"r²SCAN+rVV10": 0.11, "rev-vdW-DF2": 0.12, "optB88-vdW": -0.07, "HSE06-D3(BJ)": -0.05, "ωB97M-V": 0.0, "spread": "0.19 eV (173%)"}, "notes_on_the_results": {"doubts": ["By r²SCAN+rVV10 this form wouldn't be taken up in 100 s at 100 Pa and then stay for a second, between 100 and 300 °C, so the layer may not form.", "At 200 °C, with the inhibitor at 100 Pa and what it gives off at 0.1 Pa, this layer's free energy is about 0.4 eV a cell above that of a layer of 1 molecule, by r²SCAN+rVV10 and a lone molecule's thermal terms. So it would fill only with more of the inhibitor, or less of that gas."]}}}, "precursor_on_a_full_layer": {"Mo(110)": {"cell": "1.54 nm², with 140 atoms in the slab and its layer, 2×2 k-points and a cutoff of 510 eV", "whole_molecule": {"held_by": "bonding of its Ta to an inhibitor's C", "shortest_distances_Å": {"its Ta to an inhibitor's C": 2.47}, "height_of_its_Ta_above_the_undisturbed_layer's_highest_heavy_atom_Å": 2.6, "bader_charge_of_the_bound_molecule_e": -0.34, "binding_energy_eV": {"r²SCAN+rVV10": -1.09, "rev-vdW-DF2": -0.87, "optB88-vdW": -1.03, "spread": "0.22 eV (20%)"}, "vibrations": "estimated", "desorption": {"log10_prefactor_per_second_at_400_C": 17.6, "log10_rate_constant_per_second": {"r²SCAN+rVV10": [8.4, 10.5, 11.8], "rev-vdW-DF2": [10.5, 12.1, 13.1], "optB88-vdW": [9.0, 10.9, 12.1], "spread": [2.1, 1.6, 1.3]}}}, "fastest_reaction_by_r²SCAN+rVV10_at_400_C": {"equation": "[C₆H₅N]H* + TaCl₅ → [C₆H₅N]TaCl₄* + HCl, where the inhibitor's group is in square brackets", "sort": "an attack at the inhibitor's own N–H", "lengths_at_its_top_Å": {"N–H, parting": 1.53, "H–Cl, forming": 1.44, "Ta–N, forming": 1.9}, "barrier_eV": {"r²SCAN+rVV10": 1.25, "rev-vdW-DF2": 1.13, "optB88-vdW": 1.05, "spread": "0.20 eV (16%)"}, "reaction_energy_with_the_by_product_in_the_gas_eV": {"r²SCAN+rVV10": 0.11, "rev-vdW-DF2": 0.21, "optB88-vdW": -0.01, "spread": "0.22 eV (200%)"}, "desorption_barrier_of_the_by_product_eV": {"r²SCAN+rVV10": 0.54, "rev-vdW-DF2": 0.51, "optB88-vdW": 0.57, "spread": "0.06 eV (11%)"}, "vibrations": "estimated", "log10_prefactor_per_second_at_400_C": 13.2}, "log10_rate_of_the_fastest_reaction_per_site_per_second": {"r²SCAN+rVV10": [-3.2, -2.7, -2.3], "rev-vdW-DF2": [-4.2, -3.4, -2.9], "optB88-vdW": [-1.8, -1.5, -1.3], "spread": [2.4, 1.9, 1.6]}, "other_reactions": [{"equation": "TaCl₅ → TaCl₄* + Cl*", "doubts": ["Some of these results are doubtful; see the notes after them."], "r²SCAN+rVV10": {"reaction_energy_eV": -0.27}, "notes_on_the_results": {"doubts": ["At 400 °C its product mostly falls back.", "Its saddle wasn't followed down to the reactants and the products.", "The search moved inhibitors by up to 2.2 Å across the face, and the energies include that. No barrier to those moves was calculated, so the layer may block more than this shows."]}}]}, "SiO₂": "It wasn't calculated, since this layer isn't shown to stay at any of these temperatures, by any of the methods."}, "precursor_on_a_layer_with_one_molecule_missing": {"Mo(110)": {"cell": "1.54 nm², with 127 atoms in the slab and its layer, 2×2 k-points and a cutoff of 510 eV", "not_searched": ["No further reaction was searched, since in the learned potential the precursor reacts freely with the face itself."], "whole_molecule": {"held_by": "bonding of its Ta to the face's Mo, bonding of its Cl to the face's Mo and hydrogen bonding of its Cl to an inhibitor's H", "shortest_distances_Å": {"its Cl to the face's Mo": 2.46, "its Ta to the face's Mo": 2.73}, "height_of_its_Ta_above_the_undisturbed_layer's_highest_heavy_atom_Å": 0.1, "bader_charge_of_the_bound_molecule_e": -1.52, "binding_energy_eV": {"r²SCAN+rVV10": -3.87, "rev-vdW-DF2": -3.46, "optB88-vdW": -3.42, "spread": "0.45 eV (12%)"}, "vibrations": "estimated", "desorption": {"log10_prefactor_per_second_at_400_C": 17.6, "log10_rate_constant_per_second": {"r²SCAN+rVV10": [-18.4, -10.3, -5.3], "rev-vdW-DF2": [-14.4, -7.2, -2.7], "optB88-vdW": [-14.1, -7.0, -2.5], "spread": [4.3, 3.3, 2.8]}}}, "fastest_reaction_by_r²SCAN+rVV10_at_400_C": {"equation": "TaCl₅ → its products* (Ta–Cl parted)", "doubts": ["Some of these results are doubtful; see the notes after them."], "sort": "the reaction of a pose as DFT relaxed it", "reaction_energy_eV": {"r²SCAN+rVV10": -3.54, "rev-vdW-DF2": -3.14, "optB88-vdW": -3.16, "spread": "0.40 eV (11%)"}, "vibrations": "estimated", "notes_on_the_results": {"doubts": ["No barrier was found on the path to its product. By r²SCAN+rVV10 at 400 °C its product mostly falls back, so its rate rests on the assumed further step, and would be higher if that is quicker.", "That nothing hinders its way from the gas is the learned potential's finding alone."]}}, "log10_rate_of_the_fastest_reaction_per_site_per_second": {"r²SCAN+rVV10": [-3.2, -2.5, -2.0], "rev-vdW-DF2": [-3.0, -2.3, -1.9], "optB88-vdW": [-2.5, -1.9, -1.6], "spread": [0.7, 0.6, 0.4]}, "other_reactions": [{"equation": "TaCl₅ → TaCl₄* + Cl*", "r²SCAN+rVV10": {"top_eV": -3.15, "reaction_energy_eV": -3.45}, "notes_on_the_results": {"doubts": ["At 400 °C its product mostly falls back."]}}]}, "SiO₂": "It wasn't calculated, since this layer isn't shown to stay at any of these temperatures, by any of the methods."}, "comparison": {"about": "These are calculated steps on ideal slabs, and no forecast of whether or where a film grows, even where the methods agree. A rule that we built on such steps called 22 of 50 published cases of selective deposition rightly (44%), where always saying “no selectivity” gets 25. What follows comes from the same states as the rates above. The precursor's uptake is how often an empty site gains it for at least a second. Where the bound molecule stays that long, every collision is assumed to count, less any that a calculated saddle before that state turns back. Otherwise it's the collisions times the chance of its likeliest reaction that leaves its central atom there. It has a range where a product can fall back or carry that atom off, or where the whole molecule, if it ignored its neighbours, would fill most sites but leaves within a second, as the further step that uses that state up takes a second or no time. Where r²SCAN+rVV10 has a by-product leave within that second, its calculated exit is the further step, and gives no range. By our own criterion the inhibitor stays where a lone molecule takes the layer's form within 100 s at 100 Pa, and then can't return to the gas within a second. A form that loses an H to a metal, or an acidic one to a bare metallic nitride's N or a metal's adsorbed O (whose hop to the metal is assumed), stays instead unless it's over 0.2 eV uphill in free energy, with that H adsorbed or gone as H₂ at 0.1 Pa, and always where we lack the H's energy. The layer is then taken to be complete, unless heat removes one of its molecules, or takes one over the top of a scission on a metal (other than a β hydrogen's), within a second, which may only thin it, and the precursor then has no rate. Nor has it where a form that wouldn't last crosses such a top, or loses one of two fragments other than H, sooner than it returns to the gas. Otherwise, where no form stays the surface is taken to be clean, though a few molecules may still break there, and where only another form does, whose layer wasn't calculated, the precursor has no rate. A layer is full by our own cut-off on what a further molecule gains, and a missing molecule's site is as it was before the inhibitor came. Further bonds, cross-links and reactions of a molecule's leftover ligands are left out, and only a few sorts of loss were searched. A form that has given off a by-product is assumed not to return, though on a hydroxylated oxide it might, by taking a neighbouring OH's proton.", "the_inhibitor's_fate": {"Mo(110)": {"note": "These leave out its decomposition, which has no calculated rate.", "r²SCAN+rVV10": ["stays unless it decomposes", "stays unless it decomposes", "stays unless it decomposes"], "rev-vdW-DF2": ["stays unless it decomposes", "stays unless it decomposes", "stays unless it decomposes"], "optB88-vdW": ["stays unless it decomposes", "stays unless it decomposes", "stays unless it decomposes"]}, "SiO₂": {"r²SCAN+rVV10": ["reacts too slowly to stay", "reacts too slowly to stay", "reacts too slowly to stay"], "rev-vdW-DF2": ["reacts too slowly to stay", "reacts too slowly to stay", "reacts too slowly to stay"], "optB88-vdW": ["reacts too slowly to stay", "reacts too slowly to stay", "reacts too slowly to stay"], "HSE06-D3(BJ)": ["reacts too slowly to stay", "reacts too slowly to stay", "reacts too slowly to stay"], "ωB97M-V": ["reacts too slowly to stay", "reacts too slowly to stay", "reacts too slowly to stay"]}}, "log10_of_the_precursor's_uptake_on_Mo(110)_over_that_on_SiO₂": {"without the inhibitor": {"r²SCAN+rVV10": [0.0, 0.2, 0.4], "rev-vdW-DF2": [0.4, 0.8, 1.0], "optB88-vdW": [0.0, 0.1, 0.2], "spread": [0.4, 0.7, 0.8]}}, "at_400_C": {"the inhibitor": "By r²SCAN+rVV10, on Mo(110) the inhibitor stays unless it decomposes, and on SiO₂ it reacts too slowly to stay. On Mo(110) no rate is given for the layer's loss by heat or NH₃. On SiO₂ the inhibitor would react in about 10^3.9 s, so a longer dose or a slightly lower barrier would leave some of it. On SiO₂ the inhibitor's own barrier is rough, as its top is no saddle.", "without the inhibitor": "By r²SCAN+rVV10, on Mo(110) the precursor binds by 4.8 eV and stays, and is assumed to be taken up at every collision, which is an upper limit, as any barrier on its way in is left out. On SiO₂ the precursor is taken up by reacting (O–H* + TaCl₅ → O–TaCl₄* + HCl), at about 10^4 s⁻¹. Its calculated uptake is within tenfold on the two by all 3 methods. It's over 1 s⁻¹ on both by all 3 methods."}}, "run_times": {"about": "Measured hours of all the calculations that this pair draws on, most of which other records share. A card is a GPU.", "programs": ["dft", "dft", "PET-MAD-S 1.6.0", "simple-dftd3 1.7"], "r²SCAN+rVV10": {"core_hours": 689.37}, "rev-vdW-DF2": {"core_hours": 110.37}, "optB88-vdW": {"core_hours": 106.52}, "HSE06-D3(BJ)": {"core_hours": 7.89, "card_hours": 0.09}, "ωB97M-V": {"core_hours": 19.62, "card_hours": 0.16}, "searches, and other runs": {"core_hours": 251.81, "card_hours": 0.22}}}